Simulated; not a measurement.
{"material": "Ag(111) on Zr-ended Zr₂SnC(0001) (211 MAX structure)", "family": "metal films on conducting carbides and nitrides", "design": {"metal": "Ag(111)", "substrate": "Zr2SnC(0001):Zr"}, "interface": "Ag(111) on Zr-ended Zr₂SnC(0001) (211 MAX structure)", "metal_structure": "fcc", "model": "A clean film on a clean face, at 0 K. It is strained to a common cell with at least six of its atoms to a layer, and never to a smaller one or a multiple of that, even where the two lattices match, so it usually meets the face at many different sites. The work of adhesion is the work to part them, or twice the metal's surface energy if that is less. The contact angle follows from it by the Young–Dupré equation.", "method": "r²SCAN+rVV10 with PAW at 450 eV, in the DFT code. The learned potential PET-MAD searched for the face's reconstruction and the film's placing, and DFT relaxed the lowest that it found, with the ceramic's lower half held and the film's outer layers rigid. There is no dipole correction. Each material's crystal and surface energy, and an insulator's band edges, were calculated once beforehand, and aren't among this design's timed runs.", "check_against_measurements": {"summary": "The work of adhesion was compared with published wetting, mostly read at second hand (Samsonov 1980, Xiao 1996, Nicholas 1998, Frage 2002, and others). Nearly all is of liquid drops, whose works were divided by 0.78, the median ratio of the liquids' measured tensions to the calculated surface energies. Only six pairs on these crystals were scored, too few for a verdict. Changes between Ag, Cu, Co and Ni on TiN were 0.89 J/m² off, against 1.68 for predicting none. The one change of substrate was 2.7 J/m² off, against a single doubtful angle for Co on ZrN, so the least change is supported only for a change of metal. On TiN and TiC, Ag, Cu, Co and Sn came out 0.5 to 1.2 J/m² too high. Pairs that reacted in the laboratory or were disputed were left out, though some are allowed here, such as Co on TiC. The angle was not scored, and the height is unchecked. Those six are all on the rock salt structure. Two that were found later, Cu on Mo₂C and Ag on Ti₂SnC, were missed by 0.1 and 0.2 J/m². The second was calculated to wet fully, so its value is just twice silver's surface energy. The other structures are unchecked, as are films of Sb, Bi and compounds.", "properties": {"work of adhesion": {"bar": "missed, with an error in a change of 1.30 J/m² where at most 0.45 was allowed, on 4 independent changes where 8 were needed", "least_change_taken_as_resolved": "1.5 J/m²"}}}, "warnings": ["This face's ending names its highest atoms, or an ionic crystal's highest cation, which needn't make up its whole outer plane."], "caution": "Some of these results are doubtful; see the notes after them.", "work_of_adhesion_J_per_m2": 2.48, "work_to_part_J_per_m2": 2.94, "work_to_part_before_sides_relax_J_per_m2": 3.04, "work_to_part_by_PET_MAD_J_per_m2": 2.65, "given_back_as_sides_relax_J_per_m2": {"film": 0.09, "ceramic": 0.01}, "contact_angle_degrees": 0, "metal_surface_energy_J_per_m2": 1.24, "ceramic_surface_energy_mean_of_both_faces_J_per_m2": 2.14, "first_layer_above_highest_ceramic_atom_angstrom": 2.53, "first_layer_to_nearest_ceramic_atom": {"Ag–Sn": {"least_angstrom": 7.55, "mean_angstrom": 7.57, "film_atoms": 9, "film_atoms_near_the_least": 9, "near_means_within_angstrom": 0.35}, "Ag–Zr": {"least_angstrom": 2.76, "mean_angstrom": 2.91, "film_atoms": 9, "film_atoms_near_the_least": 9, "near_means_within_angstrom": 0.35}, "Ag–C": {"least_angstrom": 3.69, "mean_angstrom": 3.95, "film_atoms": 9, "film_atoms_near_the_least": 7, "near_means_within_angstrom": 0.35}}, "in_the_top_angstrom_of_a_cell_of_the_bare_face": "1 Zr", "area_angstrom2": 68.7, "film_principal_strains": [0.03, 0.03], "angle_as_laid_between_film_shortest_in_plane_bond_and_face_shortest_repeat_degrees": 19.1, "k_mesh": [3, 3, 1], "crystals": ["Zr₂SnC is indexed in P63/mmc, with a = 3.366 Å, c = 14.620 Å, as DFT relaxed it. It started from the Materials Project's entry mp-4613, which PET-MAD relaxed first."], "structure_relaxed_by_PET_MAD": {"cell_angstrom": [[1.683, -8.744, 0.0], [8.414, -2.915, 0.0], [0.0, 0.0, 33.002]], "elements": ["Sn", "Sn", "Sn", "Sn", "Sn", "Sn", "Sn", "Zr", "Zr", "Zr", "Zr", "Zr", "Zr", "Zr", "C", "C", "C", "C", "C", "C", "C", "Zr", "Zr", "Zr", "Zr", "Zr", "Zr", "Zr", "Sn", "Sn", "Sn", "Sn", "Sn", "Sn", "Sn", "Zr", "Zr", "Zr", "Zr", "Zr", "Zr", "Zr", "C", "C", "C", "C", "C", "C", "C", "Zr", "Zr", "Zr", "Zr", "Zr", "Zr", "Zr", "Ag", "Ag", "Ag", "Ag", "Ag", "Ag", "Ag", "Ag", "Ag", "Ag", "Ag", "Ag", "Ag", "Ag", "Ag", "Ag", "Ag", "Ag", "Ag", "Ag", "Ag", "Ag", "Ag", "Ag", "Ag", "Ag", "Ag", "Ag", "Ag", "Ag", "Ag", "Ag", "Ag", "Ag", "Ag", "Ag"], "positions_angstrom": [[5.048, -6.799, 5.5], [1.682, -6.799, 5.5], [3.365, -3.885, 5.5], [8.414, -6.799, 5.5], [1.682, -0.97, 5.5], [6.731, -3.885, 5.5], [6.731, -9.714, 5.5], [6.731, -7.773, 8.073], [3.366, -7.773, 8.073], [5.048, -4.858, 8.073], [1.683, -4.858, 8.073], [3.366, -1.944, 8.073], [8.414, -4.858, 8.073], [8.414, -10.687, 8.073], [8.414, -8.744, 9.316], [5.048, -8.744, 9.316], [6.731, -5.829, 9.316], [3.365, -5.829, 9.316], [5.048, -2.914, 9.316], [1.683, -2.914, 9.316], [8.414, -2.914, 9.316], [5.048, -6.801, 10.563], [1.683, -6.801, 10.563], [3.366, -3.886, 10.563], [8.414, -6.801, 10.563], [1.683, -0.972, 10.563], [6.731, -3.886, 10.563], [6.731, -9.715, 10.563], [6.737, -7.773, 12.985], [3.374, -7.779, 12.987], [5.057, -4.864, 12.985], [1.687, -4.869, 12.986], [3.374, -1.951, 12.985], [8.428, -4.865, 12.985], [8.421, -10.693, 12.984], [5.049, -6.788, 15.427], [1.68, -6.799, 15.425], [3.362, -3.888, 15.418], [8.415, -6.795, 15.416], [1.691, -0.968, 15.425], [6.74, -3.881, 15.417], [6.729, -9.703, 15.417], [8.411, -8.747, 16.646], [5.051, -8.73, 16.662], [6.729, -5.818, 16.649], [3.359, -5.833, 16.665], [5.05, -2.91, 16.617], [1.691, -2.912, 16.648], [8.427, -2.916, 16.662], [6.758, -7.747, 17.907], [3.369, -7.77, 17.891], [5.034, -4.821, 17.9], [1.652, -4.845, 17.906], [3.397, -1.94, 17.899], [8.421, -4.882, 17.906], [8.397, -10.709, 17.899], [5.682, -5.996, 20.437], [3.006, -4.81, 20.443], [8.404, -6.762, 20.373], [5.037, -2.872, 20.374], [2.01, -1.868, 20.429], [7.73, -3.668, 20.437], [6.026, -8.892, 20.445], [3.329, -7.714, 20.677], [9.066, -9.505, 20.431], [6.732, -7.142, 22.808], [3.938, -6.082, 22.864], [9.55, -8.011, 22.804], [6.119, -4.192, 22.776], [3.336, -3.16, 22.777], [8.892, -5.135, 22.804], [7.297, -10.01, 22.778], [4.465, -9.068, 22.859], [10.024, -10.958, 22.861], [7.825, -8.383, 25.149], [5.021, -7.412, 25.149], [2.216, -6.44, 25.149], [7.264, -5.468, 25.149], [4.46, -4.497, 25.149], [1.655, -3.525, 25.149], [6.704, -2.554, 25.149], [3.899, -1.582, 25.149], [1.094, -0.611, 25.149], [5.582, -5.792, 27.502], [2.777, -4.821, 27.502], [8.386, -6.764, 27.502], [5.021, -2.878, 27.502], [2.216, -1.906, 27.502], [7.825, -3.849, 27.502], [6.143, -8.707, 27.502], [3.338, -7.735, 27.502], [8.947, -9.678, 27.502]]}, "structure_relaxed_by_DFT": {"cell_angstrom": [[1.683, -8.744, 0.0], [8.414, -2.915, 0.0], [0.0, 0.0, 33.002]], "elements": ["Sn", "Sn", "Sn", "Sn", "Sn", "Sn", "Sn", "Zr", "Zr", "Zr", "Zr", "Zr", "Zr", "Zr", "C", "C", "C", "C", "C", "C", "C", "Zr", "Zr", "Zr", "Zr", "Zr", "Zr", "Zr", "Sn", "Sn", "Sn", "Sn", "Sn", "Sn", "Sn", "Zr", "Zr", "Zr", "Zr", "Zr", "Zr", "Zr", "C", "C", "C", "C", "C", "C", "C", "Zr", "Zr", "Zr", "Zr", "Zr", "Zr", "Zr", "Ag", "Ag", "Ag", "Ag", "Ag", "Ag", "Ag", "Ag", "Ag", "Ag", "Ag", "Ag", "Ag", "Ag", "Ag", "Ag", "Ag", "Ag", "Ag", "Ag", "Ag", "Ag", "Ag", "Ag", "Ag", "Ag", "Ag", "Ag", "Ag", "Ag", "Ag", "Ag", "Ag", "Ag", "Ag", "Ag"], "positions_angstrom": [[5.048, -6.799, 5.5], [1.682, -6.799, 5.5], [3.365, -3.885, 5.5], [8.414, -6.799, 5.5], [1.682, -0.97, 5.5], [6.731, -3.885, 5.5], [6.731, -9.714, 5.5], [6.731, -7.773, 8.073], [3.366, -7.773, 8.073], [5.048, -4.858, 8.073], [1.683, -4.858, 8.073], [3.366, -1.944, 8.073], [8.414, -4.858, 8.073], [8.414, -10.687, 8.073], [8.414, -8.744, 9.316], [5.048, -8.744, 9.316], [6.731, -5.829, 9.316], [3.365, -5.829, 9.316], [5.048, -2.914, 9.316], [1.683, -2.914, 9.316], [8.414, -2.914, 9.316], [5.048, -6.801, 10.563], [1.683, -6.801, 10.563], [3.366, -3.886, 10.563], [8.414, -6.801, 10.563], [1.683, -0.972, 10.563], [6.731, -3.886, 10.563], [6.731, -9.715, 10.563], [6.717, -7.757, 12.97], [3.36, -7.763, 12.977], [5.045, -4.852, 12.972], [1.675, -4.858, 12.97], [3.356, -1.937, 12.971], [8.415, -4.845, 12.969], [8.408, -10.673, 12.971], [5.05, -6.797, 15.408], [1.684, -6.802, 15.407], [3.364, -3.893, 15.396], [8.416, -6.8, 15.39], [1.688, -0.972, 15.405], [6.741, -3.885, 15.395], [6.729, -9.708, 15.395], [8.411, -8.748, 16.642], [5.054, -8.738, 16.661], [6.732, -5.821, 16.644], [3.362, -5.831, 16.665], [5.05, -2.913, 16.623], [1.691, -2.917, 16.643], [8.422, -2.918, 16.66], [6.757, -7.749, 17.882], [3.372, -7.778, 17.882], [5.041, -4.829, 17.879], [1.654, -4.849, 17.882], [3.391, -1.948, 17.877], [8.423, -4.884, 17.88], [8.4, -10.706, 17.875], [5.675, -6.019, 20.402], [3.015, -4.8, 20.403], [8.401, -6.765, 20.314], [5.034, -2.877, 20.316], [1.994, -1.86, 20.392], [7.708, -3.669, 20.395], [6.023, -8.912, 20.402], [3.317, -7.711, 20.645], [9.07, -9.5, 20.397], [6.74, -7.143, 22.748], [3.938, -6.078, 22.807], [9.546, -8.008, 22.745], [6.116, -4.19, 22.714], [3.34, -3.16, 22.715], [8.89, -5.143, 22.744], [7.292, -10.017, 22.716], [4.466, -9.07, 22.802], [10.016, -10.963, 22.805], [7.827, -8.381, 25.062], [5.023, -7.409, 25.062], [2.218, -6.438, 25.062], [7.266, -5.466, 25.062], [4.462, -4.495, 25.062], [1.657, -3.523, 25.062], [6.706, -2.552, 25.062], [3.901, -1.58, 25.062], [1.096, -0.609, 25.062], [5.584, -5.79, 27.415], [2.779, -4.819, 27.415], [8.388, -6.762, 27.415], [5.023, -2.876, 27.415], [2.218, -1.904, 27.415], [7.827, -3.847, 27.415], [6.145, -8.705, 27.415], [3.34, -7.733, 27.415], [8.949, -9.676, 27.415]]}, "work_of_adhesion_is_capped": "The calculated work to part is larger than the metal's own work of cohesion, so the work of adhesion is the latter. The work to part is the interface's, and a margin of under about 0.1 J/m² doesn't settle which would break first.", "notes_on_the_results": {"known_limit": "The work to part is the strained film's, while the metal's surface energy is the unstrained one. The contact angle, the cap on the work of adhesion and any interface energy therefore mix the two, and may be biased where the strain changes the film's area by over 5%, as it does in this cell. The size of that bias wasn't calculated. "}, "run_times": ["search of a film's placings with PET-MAD (92 atoms): 28 s on 16 vCPUs (Intel Xeon).", "r²SCAN+rVV10 relaxation of a slab, 5 runs (36 to 92 atoms): 43 to 192 s each on 16 vCPUs (AMD EPYC, Intel Xeon)."]}